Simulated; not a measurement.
{"formula": "CaZnP14", "space_group": "Pnma", "property": "point defect", "of": {"defect": "Ca vacancy"}, "method": {"name": "r²SCAN supercell at one k-point, searched from several starting structures in PBEsol, corrected for its size, and set against HSE06's band edges", "program": "VASP 6.6.1, with our DFT code for the band edges and the permittivity, and pydefect 0.10.1 for the correction"}, "notes": ["Charges from +4 to −2 were calculated, in a supercell of 64 atoms whose images lie 9.8 Å apart. There, at one mean-value k-point, away from Γ, VASP relaxed 16 defect structures with PBEsol, and then, with r²SCAN, the best at each charge that the defect held. A relaxation stops, often at its first step in the second functional, once it is predicted to gain under 4 meV more in the first or 8 meV in the second, and that gain is counted. One that runs out of steps may have up to 50 meV left. The size correction (after Kumagai and Oba) uses a static permittivity of 10.9 to 12.3 by axis.", "The remaining notes are on the crystal's structure and ground state.", "The gap in r²SCAN is typically 20 to 30% too narrow, by our tests."], "caution": "Some of these results are doubtful; see the notes after them.", "structure": {"cell": {"a": 12.753, "b": 9.818, "c": 10.457}, "sites": [["Ca", "4c", 0.1836, 0.25, 0.0527], ["Zn", "4c", 0.3204, 0.25, 0.4922], ["P", "4c", 0.0533, 0.25, 0.7227], ["P", "4c", 0.1813, 0.25, 0.3392], ["P", "4c", 0.4095, 0.25, 0.9003], ["P", "4c", 0.4726, 0.25, 0.3521], ["P", "8d", 0.0223, 0.0788, 0.8534], ["P", "8d", 0.062, 0.5847, 0.7161], ["P", "8d", 0.0835, 0.0825, 0.4135], ["P", "8d", 0.1478, 0.5533, 0.1236], ["P", "8d", 0.1833, 0.5786, 0.3276]], "relaxed_in": "r²SCAN", "starting_structure": "a guess, made by putting other elements into another crystal's structure, and relaxing or resizing it with learned potentials"}, "values": {"stable_charges": null, "transition_levels": null, "formation_energy_with_fermi_level_at_valence_band_top_eV": null, "formation_energy_with_fermi_level_in_mid_gap_eV": null}, "ground_state": {"method": "r²SCAN", "program": "our DFT code", "energy_above_hull_meV_per_atom": 0, "magnetic_order": "none"}, "notes_on_the_results": {"notes": ["The band edges are HSE06's, by our DFT code, 1.9 eV apart. Aligned by the mean electrostatic potential, HSE06's valence-band top lies 0.30 eV below r²SCAN's, and its conduction-band bottom 0.14 eV above r²SCAN's, whose gap is 1.46 eV with the supercell's settings. Unless it is said below, a deep level stays put while those edges move, so its depth changes by that edge's shift.", "The defect's levels aren't settled, since at a charge of +3, +2 and 0 the whole cell rearranged. Started from the same rearrangement, the perfect supercell gains nothing that matters in PBEsol, so the rearrangement is the defect's own, and reaches too far for this cell.", "The study goes on without counting those runs of the defect, so none of the numbers below is settled. That leaves no calculated state at a charge of +3 and +2, though one there may be stable. It may lie far lower, so any formation energy below may be far too high, and any charge beyond those that were calculated is a guess. As the Fermi level rises through the gap, the defect's charge goes from +1 to −1, then −2. (+1/−1) lies 0.58 eV above the valence-band top and 1.33 eV below the conduction-band bottom. It takes more than one electron at once (negative U), and there the charge 0 lies 0.25 eV higher. (−1/−2) lies 0.63 eV above the valence-band top and 1.27 eV below the conduction-band bottom. At a charge of +1 and −1 the hole has a wide orbital made of the band's own states, so that hole's energy is counted from the valence-band top, and moves with it from r²SCAN to HSE06. But one of the defect's orbitals is on the border between those that move with their band edge and those that don't, which leaves its deepest level (between 0.63 and 0.93 eV from the nearer band edge) and its level (−1/−2) unsettled.", "At a charge of −1, with one unpaired electron, its 9 nearest P (at first 2.87 to 3.38 Å away) move by up to 0.2 Å outwards and 0.1 Å inwards. At a charge of +1, with one unpaired electron and 65% of the atoms' spin on six P, its 9 nearest P (at first 2.87 to 3.38 Å away) move by up to 0.4 Å outwards and 0.1 Å inwards. At a charge of −2, its 9 nearest P (at first 2.87 to 3.38 Å away) move by up to 0.2 Å inwards.", "Formation energy, not settled: 1.35 eV with the Fermi level in mid-gap (1.47 eV at the valence-band top and −0.56 eV at the conduction-band bottom), under the conditions of growth that favour the defect most, with a chemical potential, counted from the element at 0 K, of −3.19 eV for Ca, in equilibrium with elemental P and solid ZnP₂ from the Materials Project. Under the conditions that favour it least, it costs 0.08 eV more. Where the energy is below zero, the defect would form until it had moved the Fermi level.", "At a charge of +1 the defect can capture an electron from the conduction-band bottom, which frees 1.08 eV. Its luminescence isn't settled, since its level (+1/0) turns on whether one of its orbitals moves with a band edge, which is in doubt, so these numbers are only for information. The atoms then move, by 4.0 amu^½ Å in mass-weighted distance, and give 0.24 eV to phonons, so the emission peaks at 0.84 eV. By the forces that set off that motion, the phonons' mean energy is 24 meV, and so the Huang–Rhys factor is 9.9. That makes the band 0.18 eV wide at half its height in the cold, and 0.27 eV at 300 K. The two states' parabolas cross 0.73 eV up, which is the classical barrier to capture without light. Any error in HSE06's gap passes into these energies. This capture is at the level (+1/0), 0.83 eV above the valence-band top and 1.08 eV below the conduction-band bottom. That isn't among the levels above, since the state at a charge of 0 misses being stable by 0.25 eV where it comes nearest. In that state, its 9 nearest P (at first 2.87 to 3.38 Å away) move by up to 0.4 Å outwards and 0.1 Å inwards.", "At a charge of +4, +3, +2 and 0 at least one starting structure didn't settle, or rearranged the whole cell, and is left out.", "These further numbers aren't settled. States at a charge of +3, +2 and 0 aren't counted, since the whole cell rearranged. If they are counted, then by r²SCAN's own states, at +3, +2, +1, 0, −1 and −2, (+2/0) lies 0.46 eV above the valence-band top, (0/−2) lies 0.85 eV above the valence-band top and the uncounted state at a charge of +3 misses being stable by 0.00 eV."], "on_the_method": {"known_error": "This sort of defect wasn't checked systematically, but donors' levels deeper than 0.1 eV were 0.4 eV from measured ones on average, and anion vacancies' 0.6 eV; formation energies were 0.5 eV off for Schottky and Frenkel pairs, nearly all in halides, and a like calculation of neutral oxygen vacancies was 0.8 eV off."}}, "run_times": {"this_property": ["Our DFT code, r²SCAN single point (64 atoms, 8 k-points): 12 s on 16 vCPUs (AMD EPYC).", "Our DFT code, HSE06 single point with band energies (64 atoms, 4 k-points, bands at 2 k-points): 5.6 min on 32 vCPUs (AMD EPYC).", "Our DFT code, r²SCAN single point with band energies (64 atoms, 3×3×3 k-mesh, bands at 4 k-points): 19 s on 16 vCPUs (AMD EPYC).", "Our DFT code, r²SCAN DFPT Γ-point phonons, permittivity and Born charges with their ground state (64 atoms, 3×3×3 k-mesh, further k-points of its own for the field's response): 12 min on 16 vCPUs (AMD EPYC).", "pydefect, finite-size charge corrections, 20 runs: 2 to 4 s each on 4 vCPUs, summing to 51 s.", "Its runs, timed or not, include those on the perfect crystal, and any on an element, but not those behind its hull of competing phases."]}}